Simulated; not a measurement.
{"formula": "Ca2V2O7(O2)", "space_group": "C2/c", "property": "surface energy and band edges", "of": {"face": "(1 1 0)", "termination": "2 O, with CaO2 at 0.41 Å beneath it as cut"}, "method": {"name": "r²SCAN on a slab, with HSE06 for the band edges that are marked so", "program": "dft", "known_error": "Magnets with a gap are untested, and on ten faces of other crystals ionisation energies were on average 0.8 eV too low in r²SCAN and 0.4 eV off in HSE06, and up to 1.7 and 1.1 too low."}, "notes": ["The slab was started in the crystal's magnetic order, and no other was tried at the face.", "The band edges are the crystal's own, and leave out the face's states in the gap.", "The moments are sizes, for each element's outermost atoms, however deep those lie. Each is within a sphere whose radius is about 0.4 of its atom's shortest bond, so a change in that bond at the face changes the value by that alone.", "The slab's atoms weren't shaken in DFT, so any distortion that orders the orbitals at the face may have been missed. In our tests with a U on six faces whose ions have a choice of orbitals, shaking lowered two surface energies, by 12 and 23%.", "The slab is bare and stoichiometric. A learned potential (PET-OMat) chose its cut and starting positions, from which r²SCAN relaxed it, with its middle held. A reconstruction may have been missed.", "The remaining notes are on the crystal's structure and ground state.", "Where the moments lie on non-metals, the gap in r²SCAN can be far narrower than a hybrid functional's.", "r²SCAN can choose the wrong magnetic order, or give one to a crystal that really has none."], "caution": "The crystal's structure or ground state is in some doubt; see the notes after the results.", "structure": {"cell": {"a": 15.507, "b": 6.539, "c": 8.465, "beta": 114.43}, "sites": [["Ca", "8f", 0.2262, 0.0899, 0.298], ["V", "8f", 0.1206, 0.3845, 0.8524], ["O", "4e", 0, 0.5373, 0.25], ["O", "8f", 0.0368, 0.0988, 0.314], ["O", "8f", 0.1459, 0.2813, 0.0459], ["O", "8f", 0.1484, 0.2214, 0.7256], ["O", "8f", 0.2002, 0.4194, 0.3922]], "relaxed_in": "r²SCAN", "starting_structure": "a calculated one from the Alexandria database", "slab": {"atoms": 78, "thickness_A": 17.8, "surface_cell": {"a": 8.46, "b": 8.41, "gamma": 67.6}}}, "values": {"surface_energy_J_per_m2": 0.51, "ionisation_energy_eV": 6.99, "electron_affinity_eV": 4.38, "ionisation_energy_hse06_eV": 7.74, "electron_affinity_hse06_eV": 3.64, "gap_at_face_eV": 2.15, "filled_surface_states_above_valence_top_eV": 0.26, "empty_surface_states_below_conduction_bottom_eV": 0.19, "tensile_surface_stress_averaged_over_directions_N_per_m": -0.2, "outer_atoms_move_out_from_slab_middle_A": {"O": {"least": -0.1, "greatest": 0.08}}, "moment_within_spheres_of_topmost_atoms_μB": {"O": {"least": 0, "greatest": 0.62}}, "their_moment_within_spheres_in_the_crystal_μB": {"O": {"least": 0, "greatest": 0.57}}}, "ground_state": {"method": "r²SCAN", "program": "dft", "energy_above_hull_meV_per_atom": 33, "magnetic_order": "antiferromagnetic", "kind_of_order_is_decided_in_this_method": false}, "notes_on_the_results": {"notes": ["The cut breaks 9.1 Ca–O (2.32 to 2.39 Å) bonds per nm², besides 3.0 Ca–O (3.00 Å) contacts, for the two new faces together.", "The remaining notes are on the crystal's structure and ground state.", "The magnetic order is undecided, since the lowest states are too close to rank with confidence.", "The gap depends on the order: in r²SCAN and on the same k-points, another state, with a net moment of 2.0 μB per formula unit, has a gap that is 0.05 eV narrower."]}, "run_times": {"this_property": ["The learned potential PET-OMat, first guess at the structure, which DFT may not use (26 atoms): 8 s on 4 vCPUs (Intel Xeon).", "The learned potential PET-OMat, screening and relaxations of candidate slabs, 4 runs: from 2.7 min (at most 96 atoms, 1 face) to 16 min (at most 96 atoms, 12 faces) on 16 vCPUs, summing to 33 min.", "r²SCAN relaxation in a fixed cell, 6 runs (spin-polarised, cell with vacuum): from 1.9 min (52 atoms, 4 k-points, 14 steps) to 3.0 min (104 atoms, 4 k-points, 7 steps) on 16 vCPUs (AMD EPYC), summing to 14 min.", "r²SCAN single point, 12 runs (spin-polarised): from 29 s (52 atoms, 4 k-points, cell with vacuum) to 2.7 min (104 atoms, 9 k-points, cell with vacuum) on 16 vCPUs (AMD EPYC), summing to 14 min.", "r²SCAN single point with band energies, 4 runs (spin-polarised): from 19 s (26 atoms, 30 k-points, bands at 1 k-point) to 4.8 min (104 atoms, 9 k-points, bands at 17 k-points, cell with vacuum) on 16 vCPUs (AMD EPYC), summing to 13 min.", "HSE06 single point with band energies (26 atoms, 30 k-points, bands at 2 k-points, spin-polarised): 2.2 min on 16 vCPUs (AMD EPYC).", "HSE06 single point, 2 runs (52 atoms, 4 k-points, spin-polarised, cell with vacuum): 31 to 39 min each on 16 vCPUs (AMD EPYC).", "HSE06 single point (78 atoms, 4 k-points, spin-polarised, cell with vacuum): 73 min on 32 vCPUs (AMD EPYC).", "Together these used 78 vCPU-hours.", "These runs were for 3 cuts of its faces together."]}}